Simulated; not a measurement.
{"formula": "LiTa3O8", "space_group": "C2/c", "property": "infrared spectrum", "method": {"name": "r²SCAN, from the harmonic vibrations at Γ and the Born charges", "program": "dft", "known_error": "In our tests of r²SCAN on 200 measured infrared and Raman lines of 41 crystals, half of the frequencies were within 1.6% and nine in ten within 7%, soft ones worst, but no intensity was compared with a measurement."}, "notes": ["By symmetry, the optical modes are 17Ag + 19Bg, seen in Raman spectra alone; and 16Au + 17Bu, seen in infrared spectra alone.", "The lines are at their harmonic, transverse frequencies. Stability away from Γ wasn't calculated. Only some are described one by one, mostly the strongest. Intensities are areas, averaged over directions and for a mole of the formula as it's written. A relative one has the largest as 100, and is null where symmetry forbids the line. Brackets give the direction of the field that is absorbed. Only the main shares of the kinetic energy are given. A line with no motion named may still stretch bonds.", "The values leave out spin–orbit coupling.", "The remaining notes are on the crystal's structure and ground state.", "In a wide-gap oxide of Ti, V, Nb, Ta, Mo or W, the gap in r²SCAN is typically 0 to 15% below the measured edge of absorption, by our tests."], "caution": "The crystal's structure or ground state is in some doubt; see the notes after the results.", "values": {"infrared_active_lines": 33, "strongest_line_cm-1": 594, "its_intensity_km_per_mol": 3176, "total_intensity_km_per_mol": 17691, "highest_polar_longitudinal_frequency_cm-1": 907, "lines": [{"frequency_cm-1": 63, "symmetry": "Bg", "relative_intensity": null, "raman_active": true, "kinetic_energy": "Ta 94%"}, {"frequency_cm-1": 218, "symmetry": "Bu (⊥ b)", "relative_intensity": 31, "raman_active": false, "kinetic_energy": "O 85%"}, {"frequency_cm-1": 250, "symmetry": "Bu (⊥ b)", "relative_intensity": 55, "raman_active": false, "kinetic_energy": "O 72%"}, {"frequency_cm-1": 260, "symmetry": "Bu (⊥ b)", "relative_intensity": 33, "raman_active": false, "kinetic_energy": "Li 71%, O 24%"}, {"frequency_cm-1": 303, "symmetry": "Au (∥ b)", "relative_intensity": 32, "raman_active": false, "kinetic_energy": "O 77%, Ta 23%"}, {"frequency_cm-1": 491, "symmetry": "Bu (⊥ b)", "relative_intensity": 35, "raman_active": false, "kinetic_energy": "O 89%", "motion": "stretches Ta–O"}, {"frequency_cm-1": 567, "symmetry": "Bu (⊥ b)", "relative_intensity": 59, "raman_active": false, "kinetic_energy": "O 98%", "motion": "stretches Ta–O"}, {"frequency_cm-1": 594, "symmetry": "Bu (⊥ b)", "relative_intensity": 100, "raman_active": false, "kinetic_energy": "O 95%", "motion": "stretches Ta–O"}, {"frequency_cm-1": 635, "symmetry": "Au (∥ b)", "relative_intensity": 41, "raman_active": false, "kinetic_energy": "O 97%", "motion": "stretches Ta–O"}, {"frequency_cm-1": 913, "symmetry": "Ag", "relative_intensity": null, "raman_active": true, "kinetic_energy": "O 98%", "motion": "stretches Ta–O"}], "all_absorbing_lines_cm-1": [129, 140, 166, 168, 177, 193, 199, 218, 226, 250, 253, 260, 289, 303, 304, 327, 336, 355, 389, 423, 423, 444, 459, 491, 532, 567, 594, 612, 635, 643, 839, 857, 895], "their_relative_intensities": [2, 3, 11, 6, 3, 9, 19, 31, 7, 55, 2, 33, 0, 32, 14, 2, 16, 4, 2, 7, 6, 9, 29, 35, 12, 59, 100, 0, 41, 1, 5, 1, 2]}, "structure": {"cell": {"a": 9.429, "b": 11.565, "c": 5.045, "beta": 90.94}, "sites": [["Li", "4e", 0, 0.1572, 0.25], ["Ta", "4e", 0, 0.6692, 0.25], ["Ta", "8f", 0.2406, 0.0868, 0.7463], ["O", "8f", 0.1166, 0.3219, 0.0754], ["O", "8f", 0.1167, 0.197, 0.6048], ["O", "8f", 0.1325, 0.4366, 0.5818], ["O", "8f", 0.1461, 0.0491, 0.064]], "relaxed_in": "r²SCAN", "starting_structure": "a measured one from the Crystallography Open Database"}, "ground_state": {"method": "r²SCAN", "program": "dft", "energy_above_hull_meV_per_atom": 0, "magnetic_order": "none"}, "notes_on_the_results": {"notes": ["The Born charges, as means over directions and each element's atoms, are 1.32 for Li, 6.69 for Ta and −2.67 for O.", "The remaining notes are on the crystal's structure and ground state.", "The crystal's relaxation moved far from the starting structure.", "Learned potentials relaxed some other structures of this formula and put them higher, and DFT didn't calculate them, so one may still be lower."]}, "run_times": {"this_property": ["r²SCAN DFPT Γ-point phonons, permittivity and Born charges with their ground state (24 atoms, 36 k-points, 288-point k-mesh for the field's response in a reduced basis): 20 min on 16 vCPUs (AMD EPYC)."]}}